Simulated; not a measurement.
{"series": "Guests put into the same voids of amorphous Ti₃₇Al₂₇C₃₆, in which only the guest changes", "guest": "Mg", "host": "amorphous Ti₃₇Al₂₇C₃₆", "what": "One extra Mg atom, put in turn into each cell's roomiest void and the roomiest that lies 4.5 Å or more from that, and the lowest way that was found out of the place in which it comes to rest. That can be the site of a host atom, which it has pushed away. These are single hops, often uphill or with neighbours moving too, and not a path across the film.", "method": "Plane-wave PAW DFT in our DFT code, in neutral cells at the host's own lattice, with a Gaussian smearing of 0.1 eV and no vibrational terms. r²SCAN relaxed the atoms to about 0.025 eV/Å, and ran climbing-image elastic bands to 0.06, at the one k-point (¼, ¼, ¼) and without the program's default test that a top has only one unstable direction. Its energies are single points with a search for lower electronic states, on a shifted 2×2×2 mesh, with a smooth cutoff centred on 510 eV, and are extrapolated to no smearing. PBEsol and RPBE have the same structures, scaled to the host's volume in that functional, with no relaxation or search of their own, so a very low barrier can come out negative. They start from r²SCAN's state, or for a foreign guest from V to Ni afresh, with a moment on it.", "search": "The learned potential PET-MAD-S 1.6 let the guest fall, up to six times, to any lower state that it found within 2 Å or behind a barrier under 0.3 eV. It then pulled it in up to 16 directions until it rested in a well 2 Å or more away, and relaxed up to six of those paths. r²SCAN ran up to four of the lowest. From r²SCAN's start, another learned potential then made bands to up to 32 points around the guest, and r²SCAN ran up to three of the lowest. Where r²SCAN met a lower start, both searches proposed again from there, for up to six rounds in all. r²SCAN's lowest band from the last start that moves the guest 1.8 Å or more is given, with any that ends in a well preferred.", "definitions": "The solution energy is the cell's with the guest, less the host's and that of an atom of the guest's element. Where the host relaxed to a lower state once the guest was taken out, that state is the reference (host_settled_by_eV). The barrier is the path's top over its start, and the top over the element is the sum of those two. Any settling of the glass along the path counts in its top and end. Where the guest's resting place includes the chief moves of a still lower state, which the same cell reached once a guest was taken out in another run, that one is the reference (host_settled_in_another_run_by_eV). An element's reference is its crystal, relaxed in each functional: hexagonal close-packed Mg. A rate is (kT/h) exp(−barrier/kT), with that prefactor assumed, for a guest that is already at the start. It ignores the hop back, and so is no rate of diffusion. Neighbours lie within 0.45 Å of the sum of the two covalent radii. Charges and volumes are Bader's, and are null where the program warned of unstable basins at or beside the guest, and for Be, whose charges proved erratic. Moments are Hirshfeld's, and in a host that is otherwise no magnet a small one on the cell alone may be an artefact. atoms_near lists those within 3.6 Å of the guest, by their x, y and z from it in Å. band is at the one k-point, and gives each image's distance of the guest from its start in Å, and its energy in eV. Of the other bands, an unfinished one was usually stopped as too high, so its top is no saddle, and one to no well ends under 0.05 eV below its top. band's_warnings are the program's own codes. estimated_change_at_a_relaxed_volume_eV comes from the pressures and the bulk modulus, and isn't included in any value.", "lab_check": "This missed its check. It rests on three loose measurements of Cu's activation energy, with a mark of 25% on average. The last probably includes the energy of solution, and our mean top over the element is 58% under it. We found no value that we could use for amorphous Ta–N, Ta–Si–N, Ti–Si–N, W–N or a carbide. In 32 scored cases in metallic glasses the same barrier was on average 53% off, and too low in all. So these single hops' barriers and rates shouldn't be taken for those of long-range diffusion. No solution energy was checked.", "known_errors": "Sites differ, so in nitrides and carbides a case's mean solution energy has a standard error of about 0.24 eV (34% of its typical size), and its mean barrier one of 0.23 eV (18%). In other hosts those are 0.16 eV (26%) and 0.18 eV (16%). A missed path leaves a barrier too high, and a missed site leaves a solution energy too high and usually its barrier too low. A settling of the glass that no run exposed counts as binding, and leaves a solution energy too low. The later rounds of the search lowered the first round's top by over 0.1 eV in 161 of 791 voids. In 5% of hops the motion across the top is chiefly the host's, so the barrier of the guest's own step may differ. In 15 cases, a search twice as hard from another seed moved 90 solution energies by a mean of 0.24 eV (31% of their mean size): 22 down and 14 up by over 0.1 eV, and at worst by 2.0. It moved 88 barriers by a mean of 0.29 eV (22% of their mean size): 22 down and 24 up by over 0.1 eV, and at worst by 2.5. It moved those 15 cases' mean barriers by a mean of 0.16 eV (12% of their mean size). Going from the one k-point to the mesh moved 1309 barriers of voids and vacancies by a mean of 0.05 eV (5% of their mean size), and a 3×3×3 mesh then moved 16 voids' barriers by a mean of 0.02 eV (1% of their mean size). VASP's r²SCAN, on the same structures, differed from 23 barriers by a mean of 0.005 eV (0.5% of their mean size). The test of a top's order left 13 voids' barriers unchanged, 12 of them in metallic glasses. Three more, in trial cells of nitrides, gave no comparison, as the repeat found a lower start. No larger cell was tried.", "the_host": {"cells": "3 periodic cells with no surface, chosen from four or five for a low energy and no strong Bragg peak, though so small a cell can be partly ordered or demixed. Learned potentials quenched them from the melt (NEP89, under 1 GPa, at about 8 and 10 K/ps; PET-MAD-S 1.6 at about 200 K/ps). The learned PET-MAD-S 1.6 annealed each briefly and kept whichever of 550 or more local disturbances, swaps of unlike atoms among them, lowered it, and r²SCAN relaxed it to about zero stress. Such a glass can still settle further, and a deposited film can be more porous, less pure or crystalline.", "atoms_in_a_cell": {"Al": 30, "C": 40, "Ti": 40}, "in_r²SCAN_without_spin": {"density_g_cm3": 3.9, "one_cell's_rough_bulk_modulus_GPa": 140, "states_at_the_Fermi_level_per_eV_and_atom": 0.38}}, "over_the_voids": {"solution_energy_eV": {"count": 6, "mean": {"PBEsol": 0.65, "RPBE": 0.75}, "r²SCAN's_range": [0.0, 1.85], "r²SCAN's_standard_error": 0.26, "methods'_agreement_beyond_0.05_eV": {"on_each_member's_sign": {"agree": 5, "disagree": 0, "too_close_to_tell": 1}, "on_each_pair's_order": {"agree": 14, "disagree": 0, "too_close_to_tell": 1}}}, "barrier_eV": {"count": 6, "mean": {"r²SCAN": 1.25, "PBEsol": 1.18, "RPBE": 1.11}, "r²SCAN's_range": [0.76, 1.92], "r²SCAN's_standard_error": 0.2, "methods'_agreement_beyond_0.05_eV": {"on_each_member's_sign": {"agree": 6, "disagree": 0}, "on_each_pair's_order": {"agree": 13, "disagree": 0, "too_close_to_tell": 2}}}, "top_over_the_element_eV": {"count": 6, "mean": {"r²SCAN": 1.94, "PBEsol": 1.83, "RPBE": 1.86}, "r²SCAN's_range": [2.62], "r²SCAN's_standard_error": 0.21, "methods'_agreement_beyond_0.05_eV": {"on_each_member's_sign": {"agree": 6, "disagree": 0}, "on_each_pair's_order": {"agree": 13, "disagree": 0, "too_close_to_tell": 2}}}}, "voids": [{"cell": 1, "barrier_eV": {"PBEsol": 0.97, "RPBE": 0.9}, "end_over_start_eV": {"r²SCAN": 0.68, "PBEsol": 0.78, "RPBE": 0.62}, "log10_of_the_hop's_rate_per_s": {"100 °C": {"r²SCAN": -0.8, "PBEsol": -0.2, "RPBE": 0.7, "spread": 1.5}, "400 °C": {"r²SCAN": 5.6, "PBEsol": 5.9, "RPBE": 6.4, "spread": 0.8}}, "in_r²SCAN": {"start's_distance_from_the_void_Å": 0.7, "at_the_start": {"neighbours": {"Al": {"count": 5, "shortest_Å": 2.65, "mean_Å": 2.8}, "C": {"count": 1, "shortest_Å": 2.21, "mean_Å": 2.21}, "Ti": {"count": 3, "shortest_Å": 2.73, "mean_Å": 2.84}}, "charge_e": null, "moment_μB": 0.0, "atoms_near": "C -0.10 1.89 1.15; Al -0.86 -2.48 -0.33; Ti -0.94 2.07 -1.51; Al -0.60 0.60 2.65; Al 2.45 -0.31 -1.29; Al -2.49 -0.38 -1.30; Ti 1.67 -2.22 0.67; Ti 1.84 1.47 1.74; Al -2.62 -0.48 1.28; C 2.80 -0.43 0.91; Ti -2.27 2.39 1.07; Ti 1.04 1.38 -3.06; C 2.29 -2.37 -1.29; Ti -0.98 -2.25 2.58"}, "host_atoms_displaced_over_1_Å_at_the_start": {}, "rise_in_the_cell's_pressure_on_insertion_GPa": 1.23, "estimated_change_at_a_relaxed_volume_eV": {"solution_energy": -0.04, "barrier": -0.03}, "at_the_top": {"neighbours": {"Al": {"count": 2, "shortest_Å": 2.43, "mean_Å": 2.74}, "C": {"count": 2, "shortest_Å": 2.15, "mean_Å": 2.22}, "Ti": {"count": 6, "shortest_Å": 2.5, "mean_Å": 2.97}}, "charge_e": null, "moment_μB": 0.0}, "moving_most_across_the_top": "the guest", "at_the_end": {"neighbours": {"Al": {"count": 2, "shortest_Å": 2.51, "mean_Å": 2.53}, "C": {"count": 3, "shortest_Å": 2.32, "mean_Å": 2.36}, "Ti": {"count": 6, "shortest_Å": 2.63, "mean_Å": 2.9}}, "charge_e": 1.56, "volume_Å³": 5.5, "moment_μB": 0.0}, "jump_Å": 2.49, "neighbours_left_behind": 6, "other_atoms_that_moved_over_1_Å": ["Al 1.6", "Al 1.0", "C 1.0"], "band": [[0.0, 0.0], [0.3, 0.46], [1.2], [2.5, 0.87], [2.9, 0.51], [2.6, 0.71], [2.5, 0.75]], "band's_warnings": ["neb_end_point"], "other_bands'_tops_eV": ["1.17", "1.44", "2.46", "2.15 (unfinished)", "2.44 (unfinished)"], "moved_with_spin": false, "rise_in_the_cell's_pressure_from_start_to_top_GPa": 0.32}}, {"cell": 1, "took_the_site_of_a_host_atom": "Al", "barrier_eV": {"r²SCAN": 1.92, "PBEsol": 1.82, "RPBE": 1.68}, "top_over_the_element_eV": {"r²SCAN": 1.92, "PBEsol": 1.88, "RPBE": 1.85}, "end_over_start_eV": {"r²SCAN": 1.76, "PBEsol": 1.7, "RPBE": 1.54}, "log10_of_the_hop's_rate_per_s": {"100 °C": {"r²SCAN": -13.0, "PBEsol": -11.7, "RPBE": -9.8, "spread": 3.2}, "400 °C": {"r²SCAN": -1.2, "PBEsol": -0.5, "RPBE": 0.6, "spread": 1.8}}, "host_settled_in_another_run_by_eV": {"r²SCAN": 0.21}, "in_r²SCAN": {"start's_distance_from_the_void_Å": 1.8, "at_the_start": {"neighbours": {"Al": {"count": 3, "shortest_Å": 2.57, "mean_Å": 2.79}, "C": {"count": 3, "shortest_Å": 2.17, "mean_Å": 2.32}, "Ti": {"count": 7, "shortest_Å": 2.63, "mean_Å": 2.99}}, "charge_e": null, "moment_μB": 0.0}, "host_atoms_displaced_over_1_Å_at_the_start": {"Al": 6, "C": 3}, "rise_in_the_cell's_pressure_on_insertion_GPa": 1.61, "estimated_change_at_a_relaxed_volume_eV": {"solution_energy": -0.08, "barrier": -0.18}, "at_the_top": {"neighbours": {"Al": {"count": 4, "shortest_Å": 2.55, "mean_Å": 2.68}, "C": {"count": 2, "shortest_Å": 2.28, "mean_Å": 2.34}, "Ti": {"count": 4, "shortest_Å": 2.57, "mean_Å": 2.93}}, "charge_e": null, "moment_μB": 0.0}, "moving_most_across_the_top": "Al, 2.6 Å from the guest", "at_the_end": {"neighbours": {"Al": {"count": 4, "shortest_Å": 2.55, "mean_Å": 2.65}, "C": {"count": 2, "shortest_Å": 2.29, "mean_Å": 2.39}, "Ti": {"count": 3, "shortest_Å": 2.57, "mean_Å": 2.85}}, "charge_e": null, "moment_μB": 0.0}, "jump_Å": 2.21, "neighbours_left_behind": 8, "other_atoms_that_moved_over_1_Å": ["Al 1.6"], "band": [[0.0, 0.0], [0.1, 0.04], [0.1, 0.32], [0.7, 1.2], [1.6, 1.89], [2.1, 1.95], [2.2, 1.75], [2.2, 1.72]], "other_bands'_tops_eV": ["1.95", "1.98", "2.57 (unfinished)", "2.90 (unfinished)", "2.92 (unfinished)"], "moved_with_spin": false, "rise_in_the_cell's_pressure_from_start_to_top_GPa": 1.32}}, {"cell": 2, "took_the_site_of_a_host_atom": "Al", "solution_energy_eV": {"r²SCAN": 0.75, "PBEsol": 0.89, "RPBE": 0.87}, "barrier_eV": {"r²SCAN": 1.71, "PBEsol": 1.56, "RPBE": 1.41}, "top_over_the_element_eV": {"r²SCAN": 2.47, "PBEsol": 2.44, "RPBE": 2.28}, "end_over_start_eV": {"r²SCAN": 0.68, "PBEsol": 0.5, "RPBE": 0.44}, "log10_of_the_hop's_rate_per_s": {"100 °C": {"r²SCAN": -10.3, "PBEsol": -8.1, "RPBE": -6.1, "spread": 4.2}, "400 °C": {"r²SCAN": 0.3, "PBEsol": 1.5, "RPBE": 2.6, "spread": 2.3}}, "in_r²SCAN": {"start's_distance_from_the_void_Å": 2.2, "at_the_start": {"neighbours": {"Al": {"count": 6, "shortest_Å": 2.79, "mean_Å": 2.87}, "C": {"count": 1, "shortest_Å": 2.16, "mean_Å": 2.16}, "Ti": {"count": 4, "shortest_Å": 3.0, "mean_Å": 3.08}}, "charge_e": null, "moment_μB": 0.0, "atoms_near": "C -1.71 1.17 0.63; Al 0.89 -1.54 -2.15; Al 1.31 1.55 -1.91; Al -0.42 -2.77 0.01; Al 1.06 -0.24 2.62; Al -0.65 1.84 2.25; Ti -2.68 -0.92 0.99; Al -0.65 0.10 -2.95; Ti 2.43 1.71 0.77; Ti -0.74 2.95 -0.44; Ti -2.72 1.05 -1.23; Al 1.96 -2.46 1.54; Ti -2.10 -1.87 -2.14"}, "host_atoms_displaced_over_1_Å_at_the_start": {"Al": 2}, "rise_in_the_cell's_pressure_on_insertion_GPa": 1.73, "estimated_change_at_a_relaxed_volume_eV": {"solution_energy": -0.1, "barrier": -0.06}, "at_the_top": {"neighbours": {"Al": {"count": 5, "shortest_Å": 2.66, "mean_Å": 2.77}, "Ti": {"count": 4, "shortest_Å": 2.99, "mean_Å": 3.13}}, "charge_e": null, "moment_μB": 0.0, "atoms_near": "Al -1.16 -2.14 1.07; Al -1.21 2.35 0.34; Al 0.04 -0.41 -2.72; C -2.15 1.46 -1.22; Al 1.30 -2.56 -0.02; Al 0.25 -0.75 2.77; Ti 1.89 1.99 -1.19; Ti 1.42 2.12 1.73; Ti 3.11 -0.21 -0.01; Al -0.96 -2.55 -1.66; Ti -3.15 -0.70 -0.84; Al -0.99 1.41 3.05"}, "moving_most_across_the_top": "Al, 2.7 Å from the guest", "at_the_end": {"neighbours": {"Al": {"count": 5, "shortest_Å": 2.65, "mean_Å": 2.73}, "Ti": {"count": 3, "shortest_Å": 2.91, "mean_Å": 2.92}}, "charge_e": null, "moment_μB": 0.0}, "jump_Å": 2.47, "neighbours_left_behind": 7, "other_atoms_that_moved_over_1_Å": ["Al 2.7", "Al 2.4"], "band": [[0.0, 0.0], [0.2, 0.28], [0.5, 0.74], [0.7, 1.07], [0.9, 1.27], [1.2, 1.51], [1.6, 1.65], [2.0, 1.75], [2.2, 1.27], [2.3, 0.75], [2.5, 0.71]], "other_bands'_tops_eV": ["1.77", "2.03 (unfinished)", "2.37 (unfinished)", "2.53 (unfinished)", "2.55 (unfinished)"], "moved_with_spin": false, "rise_in_the_cell's_pressure_from_start_to_top_GPa": 0.49}}, {"cell": 2, "took_the_site_of_a_host_atom": "Al", "solution_energy_eV": {"r²SCAN": 0.62, "PBEsol": 0.73, "RPBE": 0.75}, "barrier_eV": {"r²SCAN": 1.29, "PBEsol": 0.99, "RPBE": 1.11}, "top_over_the_element_eV": {"r²SCAN": 1.91, "PBEsol": 1.72, "RPBE": 1.86}, "end_over_start_eV": {"r²SCAN": 0.59, "PBEsol": 0.55, "RPBE": 0.54}, "log10_of_the_hop's_rate_per_s": {"100 °C": {"r²SCAN": -4.5, "PBEsol": -0.5, "RPBE": -2.1, "spread": 4.0}, "400 °C": {"r²SCAN": 3.5, "PBEsol": 5.7, "RPBE": 4.8, "spread": 2.2}}, "in_r²SCAN": {"start's_distance_from_the_void_Å": 2.1, "at_the_start": {"neighbours": {"Al": {"count": 6, "shortest_Å": 2.74, "mean_Å": 2.82}, "C": {"count": 1, "shortest_Å": 2.25, "mean_Å": 2.25}, "Ti": {"count": 2, "shortest_Å": 2.76, "mean_Å": 2.91}}, "charge_e": null, "moment_μB": 0.0}, "host_atoms_displaced_over_1_Å_at_the_start": {"Al": 2}, "rise_in_the_cell's_pressure_on_insertion_GPa": 1.67, "estimated_change_at_a_relaxed_volume_eV": {"solution_energy": -0.1, "barrier": 0.06}, "at_the_top": {"neighbours": {"Al": {"count": 5, "shortest_Å": 2.72, "mean_Å": 2.81}, "C": {"count": 2, "shortest_Å": 2.37, "mean_Å": 2.46}, "Ti": {"count": 4, "shortest_Å": 2.78, "mean_Å": 2.97}}, "charge_e": null, "moment_μB": 0.0, "atoms_near": "C -1.19 1.42 1.48; C -1.32 1.05 -1.90; Al 2.03 1.73 -0.53; Al 0.20 -0.18 -2.71; Al 0.34 0.42 2.71; Ti -2.26 -0.51 1.54; Al 2.54 -0.98 -0.68; Ti -2.11 -1.06 -1.60; Al 0.12 2.89 0.90; Ti -2.18 2.18 -0.33; Ti 0.44 -2.65 -1.64; Al 2.42 -0.93 2.23; Ti -0.04 -2.47 2.42; C -2.80 0.90 -1.91; C 0.13 -3.48 0.64"}, "moving_most_across_the_top": "Al, 2.7 Å from the guest", "at_the_end": {"neighbours": {"Al": {"count": 5, "shortest_Å": 2.67, "mean_Å": 2.76}, "C": {"count": 1, "shortest_Å": 2.11, "mean_Å": 2.11}, "Ti": {"count": 3, "shortest_Å": 2.78, "mean_Å": 2.89}}, "charge_e": null, "moment_μB": 0.0}, "jump_Å": 2.54, "neighbours_left_behind": 5, "other_atoms_that_moved_over_1_Å": ["Al 2.6", "Al 2.6", "Al 2.6"], "band": [[0.0, 0.0], [0.3, 0.14], [0.7, 0.61], [0.9], [1.1, 1.29], [1.3, 1.2], [1.5, 1.07], [1.8, 0.92], [2.0, 0.8], [2.3, 0.62], [2.5, 0.57]], "other_bands'_tops_eV": ["1.37", "1.69 (unfinished)", "1.81 (unfinished)", "2.04 (unfinished)", "2.30 (unfinished)"], "moved_with_spin": false, "rise_in_the_cell's_pressure_from_start_to_top_GPa": -0.62}}, {"cell": 3, "solution_energy_eV": {"r²SCAN": 0.63, "PBEsol": 0.48, "RPBE": 0.6}, "barrier_eV": {"r²SCAN": 0.79, "PBEsol": 0.9, "RPBE": 0.77}, "top_over_the_element_eV": {"r²SCAN": 1.41, "PBEsol": 1.38, "RPBE": 1.37}, "end_over_start_eV": {"r²SCAN": 0.25, "PBEsol": 0.44, "RPBE": 0.28}, "log10_of_the_hop's_rate_per_s": {"100 °C": {"r²SCAN": 2.3, "PBEsol": 0.7, "RPBE": 2.4, "spread": 1.7}, "400 °C": {"r²SCAN": 7.3, "PBEsol": 6.4, "RPBE": 7.3, "spread": 0.9}}, "in_r²SCAN": {"start's_distance_from_the_void_Å": 0.8, "at_the_start": {"neighbours": {"Al": {"count": 4, "shortest_Å": 2.56, "mean_Å": 2.7}, "C": {"count": 2, "shortest_Å": 2.17, "mean_Å": 2.24}, "Ti": {"count": 4, "shortest_Å": 3.02, "mean_Å": 3.07}}, "charge_e": null, "moment_μB": 0.0, "atoms_near": "C -0.38 1.30 1.70; C 0.93 -0.24 -2.11; Al -2.17 -0.24 -1.35; C 0.91 1.82 1.67; Al 2.33 0.31 1.21; Al 2.05 -1.47 -0.89; Al 0.28 -2.78 0.78; Ti -0.59 1.56 -2.52; Ti -0.83 2.90 0.42; Ti -2.28 0.75 1.91; Ti 2.18 1.43 -1.78; Al -2.48 -1.94 0.91; Al -0.68 -1.29 2.98; C -3.32 -0.30 0.19; C 0.68 3.10 -1.43; Ti -0.24 -1.73 -3.03; C 0.88 0.37 -3.45"}, "host_atoms_displaced_over_1_Å_at_the_start": {}, "rise_in_the_cell's_pressure_on_insertion_GPa": 1.24, "estimated_change_at_a_relaxed_volume_eV": {"solution_energy": -0.05, "barrier": -0.02}, "at_the_top": {"neighbours": {"Al": {"count": 2, "shortest_Å": 2.61, "mean_Å": 2.68}, "C": {"count": 4, "shortest_Å": 2.17, "mean_Å": 2.33}, "Ti": {"count": 3, "shortest_Å": 2.78, "mean_Å": 2.98}}, "charge_e": null, "moment_μB": 0.0}, "moving_most_across_the_top": "the guest", "at_the_end": {"neighbours": {"Al": {"count": 2, "shortest_Å": 2.74, "mean_Å": 2.81}, "C": {"count": 4, "shortest_Å": 2.24, "mean_Å": 2.33}, "Ti": {"count": 3, "shortest_Å": 3.03, "mean_Å": 3.13}}, "charge_e": null, "moment_μB": 0.0}, "jump_Å": 2.48, "neighbours_left_behind": 6, "other_atoms_that_moved_over_1_Å": ["Al 2.7", "Al 1.7"], "band": [[0.0, 0.0], [0.3, 0.3], [0.6, 0.72], [0.6, 0.63], [0.7, 0.58], [0.9, 0.73], [1.4, 0.8], [2.0, 0.64], [2.3, 0.41], [2.4, 0.25], [2.5, 0.21]], "other_bands'_tops_eV": ["1.49", "1.45 (unfinished)", "1.48 (unfinished)", "1.85 (unfinished)", "1.85 (unfinished)"], "moved_with_spin": false, "rise_in_the_cell's_pressure_from_start_to_top_GPa": 0.19}}, {"cell": 3, "took_the_site_of_a_host_atom": "Al", "solution_energy_eV": {"r²SCAN": 1.85, "PBEsol": 1.65, "RPBE": 1.78}, "barrier_eV": {"r²SCAN": 0.76, "PBEsol": 0.81, "RPBE": 0.76}, "top_over_the_element_eV": {"r²SCAN": 2.62, "PBEsol": 2.46, "RPBE": 2.55}, "end_over_start_eV": {"r²SCAN": 0.32, "PBEsol": 0.32, "RPBE": 0.3}, "log10_of_the_hop's_rate_per_s": {"100 °C": {"r²SCAN": 2.6, "PBEsol": 2.0, "RPBE": 2.6, "spread": 0.6}, "400 °C": {"r²SCAN": 7.4, "PBEsol": 7.1, "RPBE": 7.4, "spread": 0.3}}, "in_r²SCAN": {"start's_distance_from_the_void_Å": 1.9, "at_the_start": {"neighbours": {"Al": {"count": 5, "shortest_Å": 2.69, "mean_Å": 2.74}, "C": {"count": 2, "shortest_Å": 2.2, "mean_Å": 2.33}, "Ti": {"count": 7, "shortest_Å": 2.88, "mean_Å": 3.12}}, "charge_e": null, "moment_μB": 0.0}, "host_atoms_displaced_over_1_Å_at_the_start": {"Al": 1, "Ti": 1}, "rise_in_the_cell's_pressure_on_insertion_GPa": 0.98, "estimated_change_at_a_relaxed_volume_eV": {"solution_energy": -0.03, "barrier": -0.08}, "at_the_top": {"neighbours": {"Al": {"count": 4, "shortest_Å": 2.61, "mean_Å": 2.81}, "C": {"count": 2, "shortest_Å": 2.13, "mean_Å": 2.18}, "Ti": {"count": 4, "shortest_Å": 2.56, "mean_Å": 2.64}}, "charge_e": null, "moment_μB": 0.0}, "moving_most_across_the_top": "Al, 2.6 Å from the guest", "at_the_end": {"neighbours": {"Al": {"count": 5, "shortest_Å": 2.57, "mean_Å": 2.79}, "C": {"count": 2, "shortest_Å": 2.06, "mean_Å": 2.1}, "Ti": {"count": 4, "shortest_Å": 2.55, "mean_Å": 2.63}}, "charge_e": null, "moment_μB": 0.0}, "jump_Å": 2.09, "neighbours_left_behind": 8, "other_atoms_that_moved_over_1_Å": ["Al 2.3", "Ti 1.3"], "band": [[0.0, 0.0], [0.2, 0.18], [0.7, 0.45], [1.5, 0.91], [2.0], [2.1, 0.71], [2.1, 0.52]], "other_bands'_tops_eV": ["0.95", "1.98 (unfinished)", "2.44 (unfinished)", "2.54 (unfinished)"], "moved_with_spin": false, "rise_in_the_cell's_pressure_from_start_to_top_GPa": 0.94}}], "run_times": ["a search for paths on the learned potential PET-MAD-S 1.6 (111 atoms): 9,478 s on 16 vCPUs (AMD EPYC).", "r²SCAN relaxations and elastic bands in our DFT code, for a guest in a void, 6 runs (111 atoms): 738 to 1,357 s each on 16 vCPUs (AMD EPYC, AMD EPYC 9755, Intel Xeon, Intel Xeon 6975P-C).", "searches for saddles and their ends with a learned potential, and not DFT, 6 runs (111 atoms): 40 to 132 s each on one shared H100.", "r²SCAN relaxations and elastic bands in our DFT code, for a guest in a void, 6 runs (111 atoms): 48 to 133 s each on one H100.", "searches for lower electronic states, and single points in r²SCAN, PBEsol and RPBE, in our DFT code, 6 runs (111 atoms): 71 to 83 s each on one H100.", "r²SCAN relaxation of an element's crystal in our DFT code (2 atoms): 7 s on 8 vCPUs (AMD EPYC).", "PBEsol relaxation of an element's crystal in our DFT code (2 atoms): 6 s on 8 vCPUs (AMD EPYC).", "RPBE relaxation of an element's crystal in our DFT code (2 atoms): 7 s on 8 vCPUs (AMD EPYC).", "searches for lower electronic states, and single points in r²SCAN, PBEsol and RPBE, in our DFT code, 3 runs (110 atoms): 23 to 27 s each on one H200."]}